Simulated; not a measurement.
{"formula": "LaAgBi2", "space_group": "P4/nmm", "property": "orbital make-up of the electronic states", "method": {"name": "r²SCAN+rVV10, with Löwdin's projections of the states", "program": "our DFT code", "known_error": "In our tests on 61 crystals, our DFT code and VASP agreed within 0.05 eV on a centre and 1 point on a share nine times in ten, but another choice of orbitals often changes a share by 10 to 60% of itself, and typically moves a centre by 0.1 eV, or by 0.3 for an early metal's d and 0.7 for a metal's p."}, "notes": ["Our DFT code projects the states on free atoms' orbitals, made orthogonal by Löwdin's method, and our own script averages over energy, so counts and shares are approximate.", "A shell's centre is the mean energy of the middle 80% of its filled states, over all its element's atoms, and its marks are the means around their 10% and 90% points. Its count includes its share of the bonds, so a formally empty shell has one too.", "Energies are from the Fermi level, and states are counted down to −12 eV, or −17 for La 5d, Bi 6s and Bi 6p. A shell may have gaps between its marks, so its centre is a mean and needn't be a level. Weight in a distant band can pull a mark far out, and the centre too.", "Densities of states are of both spins, and are converged to about 5%, except beside narrow peaks and in dips. Those at the Fermi level are averaged over about 0.1 eV, so beside a steep edge they take in its tail.", "The rest of the states lies in shells that aren't named, such as most elements' outer s, or in no orbital, as between the atoms. Most metals' empty p shells aren't projected on, so their neighbours' counts and shares take in part of that weight.", "The d shell of La is wide enough to take in part of the neighbours' states, so its weight in the filled states and at the Fermi level can be too high.", "The f shell of La is empty in the free atom, so its count is mixed in from other states, and its weight in the filled states and at the Fermi level depends much on the projection.", "These states are calculated without spin–orbit coupling, which would split Bi 6p."], "structure": {"origin_choice": 2, "cell": {"a": 4.542, "c": 10.886}, "sites": [["La", "2c", 0.25, 0.25, 0.2531], ["Ag", "2a", 0.75, 0.25, 0], ["Bi", "2b", 0.75, 0.25, 0.5], ["Bi", "2c", 0.25, 0.25, 0.8264]], "relaxed_in": "r²SCAN+rVV10", "starting_structure": "a calculated one from the Alexandria database"}, "values": {"filled_shells": {"La 5d": {"electrons_per_atom": 2.2, "centre_eV": null, "lower_mark_eV": null, "upper_mark_eV": -0.6}, "La 4f": {"electrons_per_atom": 0.2, "centre_eV": -1.19, "lower_mark_eV": -4.6, "upper_mark_eV": -0.2}, "Ag 4d": {"electrons_per_atom": 9.8, "centre_eV": -4.7, "lower_mark_eV": -5.3, "upper_mark_eV": -3.6}, "Bi 6s": {"electrons_per_atom": 1.7, "centre_eV": -10.76, "lower_mark_eV": -11.8, "upper_mark_eV": -7.3}, "Bi 6p": {"electrons_per_atom": 3.5, "centre_eV": -2.32, "lower_mark_eV": -4.9, "upper_mark_eV": -0.6}}, "states_at_the_fermi_level_per_eV_per_atom": 0.31, "mean_states_per_eV_per_atom_in_ranges_from_the_fermi_level": {"−1.5 to 0 eV": 0.62, "−0.3 to 0 eV": 0.38, "0 to 0.3 eV": 0.21, "0 to 1.5 eV": 0.23}, "shares_at_the_fermi_level_percent": {"Bi 6p": 63, "La 5d": 18, "La 4f": 8, "Ag 4d": 4, "Bi 6s": 3, "the rest": 5}, "states_at_the_fermi_level_per_eV_per_atom_of_its_element": {"La 5d": 0.22, "La 4f": 0.098, "Ag 4d": 0.047, "Bi 6s": 0.017, "Bi 6p": 0.38}}, "ground_state": {"method": "r²SCAN+rVV10", "program": "our DFT code", "energy_above_hull_meV_per_atom": 0, "magnetic_order": "none"}, "notes_on_the_results": {"notes": ["Part of La 5d lies far down, among the s bands, which pull its lower mark down to −8.1 eV, and can pull its centre too, which comes out at −2.20 eV, so neither is given as a value.", "Within 1.5 eV of the Fermi level the density of states, per eV and atom and averaged over about 0.1 eV, is highest (0.99) at −1.45 eV. It stays above half of that from −2.43 to −0.53 eV, which reaches beyond those 1.5 eV. Within 1.5 eV of the Fermi level it is lowest (0.13) at +0.45 eV.", "The remaining notes are on the crystal's structure and ground state.", "Spin–orbit coupling takes the ground state's density of states at the Fermi level from 0.31 to 0.24 per eV per atom."]}, "run_times": {"this_property": ["Our DFT code, r²SCAN+rVV10 single point with density of states (8 atoms, 256 k-points, 1,350-point k-mesh for the density of states): 24 s on 16 vCPUs (AMD EPYC)."]}}